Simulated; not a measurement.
{"material": "amorphous SiO₂/largely crystalline HfO₂ with an oxide layer of 50% Al and 50% Po", "family": "dipole layers between amorphous silica and largely crystalline hafnia", "design": {"dopant": "Al", "codopant": "Po", "share": 50}, "added_cations_1e14_per_cm2": {"Al": 3.63, "Po": 3.63}, "method": "Learned potentials made this structure. NEP89 quenched the two films, and PET-MAD relaxed them, and then, with every mass set to 25 u, melted the middle of the stack at 5000 K, held it at 3200 K for 4.5 ps, cooled it to 1400 K in 9 ps and then to 100 K, and relaxed it. r²SCAN at 500 eV (PAW, Γ point, dipole correction) then relaxed it for up to 12 steps, towards 0.12 eV/Å. Atoms tagged 0 stayed where the potentials put them, and those tagged 2 moved as one body. The undoped stacks' and crystalline oxides' values were calculated beforehand in the DFT code, with the same PAW files. A threshold shift is the vacuum step of a blank, which is the same stack with a layer of HfO₂, less this stack's.", "check_against_measurements": "This method missed its check: for six elements, differences between mean shifts were 0.32 V off, where 0.25 was allowed and predicting no change gives 0.44. That supports a large change's direction, and not its size. The other quantities are unchecked. Measured with Al alone, in other stacks: +40 mV for each 10¹⁴/cm² (Suarez-Segovia et al., IEEE Electron Device Letters), and +0.12 V for 0.56 nm of its oxide (Zheng et al., IEEE Transactions on Electron Devices, 2022). No measured shift was compared for Po.", "limits": "There is no silicon channel, gate metal or fixed charge, and the layer was put at the interface by hand. The potentials have no explicit long-range electrostatics. PET-MAD's energies favour large dipoles more than r²SCAN's do, so it probably exaggerates differences between layers. The slab's free faces can set its gap. The melt's height is fixed by an assumed volume for each oxide, which the added thickness mostly repeats.", "note": "This is one small glass. Its step scatters from glass to glass by 0.6 to 1.2 V, depending on the layer, so only the mean of many is a prediction. A state's shares are as the DFT code divides it among the atoms, and another division would give other shares.", "zero_of_the_shifts": "The blank only adds HfO₂ to HfO₂, which should shift nothing, yet its vacuum step lies 0.26 ± 0.05 V from that of the stack with no layer, for an unknown cause. So the zero of these shifts is unsure by about that much, and those from the blank were mostly more negative than the measured ones.", "threshold_shift_of_all_cells_V": {"mean": -0.625, "standard_error": 0.078, "cells": 123, "mean_from_the_stack_with_no_layer": -0.358}, "r2SCAN": {"vacuum_step_hafnia_less_silica_eV": -0.311, "slab_gap_eV": 2.584, "highest_filled_state_shares": {"O": 0.94, "Si": 0.0, "Hf": 0.06, "Al": 0.0, "Po": 0.0}, "lowest_empty_state_shares": {"O": 0.48, "Si": 0.03, "Hf": 0.01, "Al": 0.0, "Po": 0.48}, "threshold_shift_V": -1.248, "largest_force_left_eV_per_angstrom": 0.099, "dopants": {"Al": {"effective_coordination_number": 4.42, "oxygen_bond_angstrom": 1.817, "share_of_its_oxygens_on_Si": 0.29, "share_of_its_oxygens_on_Hf": 0.76}, "Po": {"effective_coordination_number": 3.28, "oxygen_bond_angstrom": 2.04, "share_of_its_oxygens_on_Si": 0.42, "share_of_its_oxygens_on_Hf": 0.33}}, "Si_O_Si_bridges": 40, "oxygens_on_one_Si": 16, "O_O_bonds": 0}, "structure_from_the_learned_potentials": {"cell_angstrom": [10.5, 10.5, 29.0], "elements": "O O Si O O O O Si Si O O Si O O O Si O O Si Si Si O O Si O O O Si O O Si Si O O O O O Si Si O O O Si Si O O Si O O Si O O O O O O O O O Si O Si Si O O O O Si Si O O Si O Hf O Hf O Hf Hf O O Hf Hf O O O O Hf O O O O O O O Hf O Hf O Hf O Hf O O Hf O O Hf O O O Hf O Hf O O O O O Hf O O O Hf O O O O Hf Hf O Hf Hf Hf O O O Hf O O O O O Hf O Al Al O O O O Po O Po O Al Po O Al Po O O O O O O", "tags": "0111010001010011100100100000110011000100101011101110101000011010111101111122111211212222112221121111121221112222222211111211121212211212222112221111111111111111111111", "positions_angstrom": [[2.293, 9.936, 7.146], [7.066, 9.752, 10.718], [4.672, 3.517, 16.889], [3.106, 5.065, 10.84], [10.026, 10.475, 7.351], [9.487, 8.533, 11.128], [7.614, 9.796, 6.043], [3.198, 8.731, 6.552], [0.568, 2.601, 8.619], [4.713, 4.694, 17.964], [9.346, 1.275, 5.255], [5.188, 1.758, 10.05], [1.461, 1.271, 8.627], [9.196, 4.045, 5.386], [0.843, 8.016, 14.811], [6.34, 6.656, 9.666], [7.456, 8.246, 13.341], [6.15, 9.936, 8.198], [1.002, 10.329, 8.046], [9.803, 4.725, 12.701], [3.392, 6.002, 7.428], [3.493, 7.612, 7.705], [9.25, 3.418, 11.784], [0.441, 7.893, 5.752], [5.853, 1.203, 6.237], [0.282, 7.858, 7.393], [1.754, 5.787, 7.495], [6.083, 5.442, 6.694], [6.266, 1.934, 11.299], [4.708, 0.197, 10.131], [0.398, 6.431, 8.204], [9.341, 2.633, 6.175], [5.728, 5.647, 10.816], [3.897, 2.704, 10.032], [2.081, 8.043, 5.48], [0.166, 2.857, 7.077], [4.703, 9.292, 6.07], [3.059, 4.009, 9.61], [6.062, 10.117, 6.582], [10.09, 9.16, 5.17], [5.41, 9.908, 13.366], [6.029, 2.026, 8.697], [4.421, 5.308, 11.751], [9.2, 10.286, 5.946], [0.781, 9.606, 9.568], [1.534, 3.771, 9.192], [1.519, 9.175, 13.964], [9.614, 5.577, 7.608], [4.639, 3.99, 15.354], [3.934, 10.485, 13.882], [9.825, 2.45, 9.608], [6.267, 6.156, 8.137], [3.998, 6.17, 13.027], [4.55, 5.86, 6.227], [1.336, 0.176, 14.654], [10.116, 6.56, 5.24], [7.469, 5.895, 5.92], [5.995, 3.833, 6.698], [8.076, 2.392, 7.155], [5.799, 9.569, 9.718], [1.55, 7.414, 17.669], [9.087, 5.544, 6.031], [10.141, 2.142, 11.189], [3.85, 4.76, 8.398], [3.208, 0.983, 12.879], [1.01, 9.464, 12.393], [5.434, 7.996, 9.835], [9.34, 7.013, 10.669], [6.465, 2.39, 7.18], [1.17, 2.155, 11.616], [0.147, 6.608, 9.762], [0.102, 9.704, 11.056], [6.424, 5.086, 20.179], [7.966, 0.698, 19.731], [4.679, 0.542, 21.82], [8.171, 1.803, 23.399], [7.506, 10.446, 17.87], [1.13, 6.137, 19.64], [2.993, 8.582, 18.508], [6.417, 2.954, 23.828], [6.414, 9.804, 20.148], [10.016, 3.666, 18.127], [9.917, 4.389, 22.297], [3.084, 1.865, 19.796], [4.678, 5.791, 21.815], [9.924, 0.513, 23.773], [1.168, 0.547, 21.816], [4.673, 7.051, 23.396], [4.736, 3.876, 12.543], [3.15, 9.023, 13.922], [9.926, 8.204, 23.826], [8.174, 8.519, 22.013], [4.676, 8.518, 22.008], [0.58, 2.455, 16.654], [6.891, 1.837, 13.979], [4.672, 1.803, 23.399], [8.56, 5.177, 17.889], [4.626, 5.803, 19.593], [8.75, 3.448, 16.178], [2.218, 1.194, 16.272], [4.692, 7.457, 18.28], [1.168, 1.804, 23.398], [10.294, 5.541, 15.984], [1.168, 3.271, 22.006], [1.17, 7.054, 23.393], [2.83, 9.783, 20.19], [3.281, 2.71, 17.339], [0.079, 3.451, 14.953], [6.428, 0.513, 23.771], [4.671, 3.265, 22.004], [2.92, 5.762, 23.758], [9.924, 9.641, 22.3], [8.167, 5.797, 21.816], [2.919, 4.384, 22.294], [8.168, 3.27, 22.008], [1.162, 5.794, 21.813], [4.543, 10.052, 18.209], [1.323, 4.664, 18.241], [7.341, 7.52, 18.888], [6.236, 8.842, 18.072], [1.818, 10.408, 17.801], [2.921, 8.201, 23.824], [0.778, 2.423, 19.231], [4.755, 0.816, 19.782], [9.876, 4.539, 20.094], [6.422, 5.762, 23.772], [10.001, 7.151, 19.81], [6.421, 8.203, 23.83], [3.13, 4.6, 14.211], [6.427, 9.637, 22.302], [8.179, 0.546, 21.817], [1.228, 0.581, 19.693], [8.302, 6.043, 19.688], [6.42, 4.388, 22.299], [2.123, 2.798, 14.574], [9.919, 2.955, 23.826], [2.921, 0.512, 23.766], [8.173, 7.051, 23.4], [2.92, 2.953, 23.824], [10.262, 1.978, 13.788], [9.888, 10.34, 20.079], [1.173, 8.521, 22.002], [9.918, 5.763, 23.768], [2.924, 9.637, 22.299], [7.141, 6.133, 15.498], [8.544, 5.278, 16.06], [2.395, 3.312, 18.95], [2.868, 7.134, 19.941], [2.447, 5.762, 15.495], [7.913, 6.849, 9.94], [5.942, 2.481, 17.12], [7.662, 1.64, 16.515], [8.845, 4.547, 14.005], [5.992, 7.513, 14.618], [0.808, 4.633, 13.275], [1.111, 6.755, 16.043], [6.814, 3.359, 12.735], [3.005, 4.545, 20.143], [1.544, 1.573, 13.268], [7.31, 10.219, 12.68], [8.654, 2.086, 18.328], [6.351, 8.825, 16.054], [9.653, 0.552, 11.326], [6.367, 1.896, 19.887], [9.392, 6.053, 11.934], [3.934, 0.581, 15.398]]}, "structure_after_r2SCAN": {"cell_angstrom": [10.5, 10.5, 29.0], "elements": "O O Si O O O O Si Si O O Si O O O Si O O Si Si Si O O Si O O O Si O O Si Si O O O O O Si Si O O O Si Si O O Si O O Si O O O O O O O O O Si O Si Si O O O O Si Si O O Si O Hf O Hf O Hf Hf O O Hf Hf O O O O Hf O O O O O O O Hf O Hf O Hf O Hf O O Hf O O Hf O O O Hf O Hf O O O O O Hf O O O Hf O O O O Hf Hf O Hf Hf Hf O O O Hf O O O O O Hf O Al Al O O O O Po O Po O Al Po O Al Po O O O O O O", "tags": "0111010001010011100100100000110011000100101011101110101000011010111101111122111211212222112221121111121221112222222211111211121212211212222112221111111111111111111111", "positions_angstrom": [[2.293, 9.936, 7.146], [7.047, 9.768, 10.74], [4.642, 3.659, 16.88], [3.119, 5.089, 10.834], [10.026, 10.475, 7.351], [9.504, 8.574, 11.139], [7.614, 9.796, 6.043], [3.198, 8.731, 6.552], [0.568, 2.601, 8.619], [4.694, 4.835, 17.951], [9.346, 1.275, 5.255], [5.195, 1.778, 10.058], [1.461, 1.271, 8.627], [9.196, 4.045, 5.386], [0.838, 8.141, 14.784], [6.337, 6.697, 9.649], [7.424, 8.342, 13.368], [6.15, 9.936, 8.198], [1.002, 10.329, 8.046], [9.757, 4.78, 12.641], [3.392, 6.002, 7.428], [3.493, 7.612, 7.705], [9.229, 3.466, 11.722], [0.441, 7.893, 5.752], [5.853, 1.203, 6.237], [0.282, 7.858, 7.393], [1.754, 5.787, 7.495], [6.083, 5.442, 6.694], [6.28, 1.98, 11.292], [4.707, 0.22, 10.136], [0.398, 6.431, 8.204], [9.341, 2.633, 6.175], [5.754, 5.683, 10.806], [3.905, 2.724, 10.041], [2.081, 8.043, 5.48], [0.166, 2.857, 7.077], [4.703, 9.292, 6.07], [3.058, 4.018, 9.617], [6.062, 10.117, 6.582], [10.09, 9.16, 5.17], [5.414, 10.081, 13.344], [6.029, 2.026, 8.697], [4.436, 5.362, 11.736], [9.2, 10.286, 5.946], [0.789, 9.612, 9.559], [1.534, 3.775, 9.188], [1.537, 9.29, 13.946], [9.614, 5.577, 7.608], [4.616, 4.15, 15.343], [3.937, 10.626, 13.877], [9.82, 2.447, 9.592], [6.267, 6.156, 8.137], [4.005, 6.261, 12.982], [4.55, 5.86, 6.227], [1.327, 0.296, 14.617], [10.116, 6.56, 5.24], [7.469, 5.895, 5.92], [5.995, 3.833, 6.698], [8.076, 2.392, 7.155], [5.795, 9.59, 9.725], [1.53, 7.565, 17.615], [9.087, 5.544, 6.031], [10.137, 2.18, 11.184], [3.85, 4.76, 8.398], [3.202, 1.099, 12.854], [1.056, 9.522, 12.363], [5.41, 8.021, 9.822], [9.321, 7.073, 10.637], [6.465, 2.39, 7.18], [1.172, 2.233, 11.586], [0.136, 6.631, 9.758], [0.121, 9.742, 11.049], [6.392, 5.231, 20.157], [7.939, 0.828, 19.719], [4.651, 0.7, 21.805], [8.143, 1.962, 23.384], [7.506, 10.578, 17.826], [1.097, 6.274, 19.639], [2.959, 8.724, 18.488], [6.389, 3.113, 23.813], [6.391, 9.945, 20.111], [9.995, 3.808, 18.125], [9.889, 4.547, 22.282], [3.062, 2.025, 19.758], [4.65, 5.949, 21.8], [9.896, 0.671, 23.758], [1.14, 0.705, 21.801], [4.645, 7.209, 23.381], [4.77, 3.955, 12.551], [3.171, 9.147, 13.934], [9.899, 8.362, 23.811], [8.146, 8.678, 21.998], [4.648, 8.676, 21.993], [0.537, 2.556, 16.61], [6.922, 1.965, 13.973], [4.644, 1.962, 23.384], [8.543, 5.331, 17.875], [4.602, 5.958, 19.578], [8.736, 3.59, 16.163], [2.193, 1.332, 16.273], [4.658, 7.604, 18.245], [1.141, 1.962, 23.383], [10.252, 5.682, 15.902], [1.14, 3.429, 21.992], [1.142, 7.212, 23.378], [2.813, 9.945, 20.169], [3.237, 2.867, 17.3], [0.029, 3.566, 14.921], [6.4, 0.671, 23.756], [4.643, 3.423, 21.989], [2.892, 5.92, 23.743], [9.896, 9.799, 22.285], [8.139, 5.955, 21.801], [2.892, 4.542, 22.279], [8.14, 3.428, 21.994], [1.135, 5.953, 21.798], [4.513, 10.2, 18.188], [1.294, 4.813, 18.198], [7.292, 7.652, 18.883], [6.204, 8.994, 18.074], [1.792, 10.554, 17.782], [2.893, 8.36, 23.809], [0.761, 2.572, 19.202], [4.719, 0.96, 19.774], [9.855, 4.682, 20.068], [6.394, 5.92, 23.757], [9.975, 7.292, 19.786], [6.393, 8.361, 23.815], [3.114, 4.722, 14.189], [6.399, 9.795, 22.287], [8.151, 0.704, 21.803], [1.209, 0.737, 19.687], [8.269, 6.191, 19.685], [6.392, 4.546, 22.284], [2.095, 2.935, 14.537], [9.891, 3.113, 23.811], [2.893, 0.67, 23.752], [8.145, 7.209, 23.385], [2.892, 3.111, 23.809], [10.25, 2.084, 13.739], [9.869, 10.5, 20.053], [1.145, 8.679, 21.987], [9.89, 5.921, 23.753], [2.896, 9.795, 22.284], [7.124, 6.221, 15.418], [8.515, 5.416, 16.076], [2.369, 3.469, 18.929], [2.83, 7.293, 19.92], [2.402, 5.877, 15.453], [7.908, 6.964, 9.876], [5.895, 2.604, 17.074], [7.631, 1.787, 16.551], [8.784, 4.579, 13.923], [5.97, 7.623, 14.637], [0.76, 4.741, 13.209], [1.08, 6.88, 16.02], [6.823, 3.427, 12.7], [2.971, 4.705, 20.112], [1.548, 1.693, 13.252], [7.297, 10.279, 12.674], [8.62, 2.24, 18.328], [6.355, 8.937, 16.035], [9.676, 0.587, 11.326], [6.34, 2.025, 19.844], [9.276, 6.086, 11.876], [3.922, 0.733, 15.383]]}, "run_times": ["melt and quench of 2 cells with the learned potential PET-MAD, 64 runs (166 atoms): 2,505 to 5,119 s each on 4 vCPUs (AMD EPYC, Intel Xeon).", "r²SCAN relaxation, 127 runs (166 atoms): 404 to 3,787 s each on 16 vCPUs (AMD EPYC, Intel Xeon).", "HSE06 single point, 4 runs (166 atoms): 652 to 1,815 s each on 16 vCPUs (AMD EPYC, Intel Xeon)."]}